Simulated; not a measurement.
{"material": "amorphous SiO₂/largely crystalline HfO₂ with an oxide layer of 75% Al and 25% Ge", "family": "dipole layers between amorphous silica and largely crystalline hafnia", "design": {"dopant": "Ge", "codopant": "Al", "share": 75}, "added_cations_1e14_per_cm2": {"Al": 5.44, "Ge": 1.81}, "method": "Learned potentials made this structure. NEP89 quenched the two films, and PET-MAD relaxed them, and then, with every mass set to 25 u, melted the middle of the stack at 5000 K, held it at 3200 K for 4.5 ps, cooled it to 1400 K in 9 ps and then to 100 K, and relaxed it. r²SCAN at 500 eV (PAW, Γ point, dipole correction) then relaxed it for up to 12 steps, towards 0.12 eV/Å. Atoms tagged 0 stayed where the potentials put them, and those tagged 2 moved as one body. The undoped stacks' and crystalline oxides' values were calculated beforehand in the DFT code, with the same PAW files. A threshold shift is the vacuum step of a blank, which is the same stack with a layer of HfO₂, less this stack's.", "check_against_measurements": "This method missed its check: for six elements, differences between mean shifts were 0.32 V off, where 0.25 was allowed and predicting no change gives 0.44. That supports a large change's direction, and not its size. The other quantities are unchecked. Measured with Al alone, in other stacks: +40 mV for each 10¹⁴/cm² (Suarez-Segovia et al., IEEE Electron Device Letters), and +0.12 V for 0.56 nm of its oxide (Zheng et al., IEEE Transactions on Electron Devices, 2022). No measured shift was compared for Ge.", "limits": "There is no silicon channel, gate metal or fixed charge, and the layer was put at the interface by hand. The potentials have no explicit long-range electrostatics. PET-MAD's energies favour large dipoles more than r²SCAN's do, so it probably exaggerates differences between layers. The slab's free faces can set its gap. The melt's height is fixed by an assumed volume for each oxide, which the added thickness mostly repeats.", "note": "This is one small glass. Its step scatters from glass to glass by 0.6 to 1.2 V, depending on the layer, so only the mean of many is a prediction. A state's shares are as the DFT code divides it among the atoms, and another division would give other shares.", "zero_of_the_shifts": "The blank only adds HfO₂ to HfO₂, which should shift nothing, yet its vacuum step lies 0.26 ± 0.05 V from that of the stack with no layer, for an unknown cause. So the zero of these shifts is unsure by about that much, and those from the blank were mostly more negative than the measured ones.", "threshold_shift_of_all_cells_V": {"mean": 0.224, "standard_error": 0.083, "cells": 125, "mean_from_the_stack_with_no_layer": 0.476}, "r2SCAN": {"vacuum_step_hafnia_less_silica_eV": -0.568, "slab_gap_eV": 4.519, "highest_filled_state_shares": {"O": 0.95, "Si": 0.0, "Hf": 0.04, "Al": 0.01, "Ge": 0.0}, "lowest_empty_state_shares": {"O": 0.4, "Si": 0.0, "Hf": 0.6, "Al": 0.0, "Ge": 0.0}, "threshold_shift_V": -0.846, "largest_force_left_eV_per_angstrom": 0.082, "dopants": {"Al": {"effective_coordination_number": 4.08, "oxygen_bond_angstrom": 1.789, "share_of_its_oxygens_on_Si": 0.19, "share_of_its_oxygens_on_Hf": 0.52}, "Ge": {"effective_coordination_number": 3.95, "oxygen_bond_angstrom": 1.747, "share_of_its_oxygens_on_Si": 0.25, "share_of_its_oxygens_on_Hf": 0.25}}, "Si_O_Si_bridges": 46, "oxygens_on_one_Si": 4, "O_O_bonds": 0}, "structure_from_the_learned_potentials": {"cell_angstrom": [10.5, 10.5, 29.0], "elements": "O O O O O Si Si O Si Si Si O Si Si O O O Si O Si Si O O Si Si Si O O O O O Si O O O O O O O O Si O O O Si O O O O O O O O Si O O O Si Si O Si Si Si O Si O Si O O O O O Hf O O O Hf O Hf O O O O O O O Hf O O O Hf Hf O O O O Hf O O O O O O Hf Hf O Hf O Hf O O Hf O O Hf Hf O O Hf O Hf O Hf O Hf O Hf O O Hf O Hf O O Hf O O O O O O O Hf Hf Al O Ge Al O O Al O O Ge O O Al O Al O O O O O Al", "tags": "101011000000111100101101001100010011001110100001010111001011010010110110211222221212112212212221212111111112222111222112211211122212121221211211111111111111111111111", "positions_angstrom": [[9.963, 7.41, 10.915], [6.463, 9.793, 5.471], [8.288, 5.948, 12.436], [7.145, 3.904, 5.852], [5.547, 5.629, 12.661], [9.313, 0.857, 9.222], [5.062, 9.721, 6.309], [4.737, 3.018, 6.395], [2.286, 0.317, 6.388], [1.471, 7.931, 7.657], [6.609, 5.971, 8.744], [3.157, 4.156, 8.125], [1.958, 5.596, 11.97], [9.609, 5.918, 11.502], [1.148, 8.289, 9.202], [2.94, 4.599, 12.728], [5.326, 6.929, 8.369], [5.747, 4.28, 6.586], [1.207, 7.56, 17.857], [3.699, 2.698, 7.584], [0.348, 8.716, 10.526], [4.881, 3.614, 11.311], [3.79, 0.089, 5.752], [4.54, 4.375, 12.734], [8.681, 3.822, 6.42], [6.807, 9.943, 8.738], [9.862, 10.144, 10.324], [4.033, 8.552, 11.3], [4.597, 8.189, 6.199], [6.177, 4.528, 8.137], [0.676, 4.201, 8.764], [4.256, 2.409, 10.384], [8.748, 3.639, 8.039], [8.982, 10.395, 5.532], [0.394, 5.301, 12.265], [6.739, 5.949, 10.325], [1.889, 9.407, 7.1], [8.011, 6.479, 8.023], [9.74, 2.234, 9.963], [7.705, 0.756, 9.097], [2.165, 4.164, 9.417], [4.516, 2.015, 8.804], [6.257, 1.862, 13.6], [9.978, 0.842, 7.748], [9.97, 1.032, 6.132], [5.452, 10.163, 7.848], [8.366, 7.775, 5.709], [2.64, 2.837, 10.295], [2.732, 6.909, 7.405], [2.27, 7.052, 12.511], [0.962, 0.732, 5.524], [3.106, 9.183, 13.715], [5.008, 1.188, 11.161], [2.724, 8.569, 12.31], [9.45, 2.54, 5.773], [2.49, 1.681, 7.262], [6.57, 7.836, 12.165], [7.912, 9.303, 6.05], [5.582, 8.904, 11.523], [6.315, 9.28, 10.121], [9.066, 6.73, 6.764], [6.794, 6.277, 11.905], [4.341, 6.862, 7.06], [4.889, 5.607, 6.155], [6.195, 0.974, 12.293], [9.337, 5.275, 6.082], [9.724, 3.735, 9.307], [5.577, 9.999, 12.819], [0.046, 7.358, 7.094], [2.265, 5.472, 10.364], [9.238, 4.858, 10.331], [7.828, 9.237, 7.684], [9.6, 9.404, 21.989], [4.099, 5.93, 19.817], [6.61, 7.734, 17.753], [0.212, 0.654, 21.71], [6.931, 7.654, 23.08], [5.78, 2.404, 23.519], [4.34, 2.402, 22.0], [2.972, 9.395, 23.462], [9.278, 9.364, 19.808], [0.528, 5.904, 23.525], [4.345, 4.134, 17.942], [5.78, 5.907, 23.519], [6.746, 2.448, 19.065], [9.294, 2.396, 19.852], [6.932, 4.154, 23.085], [2.97, 5.899, 23.473], [4.07, 9.386, 19.819], [0.213, 4.152, 21.713], [9.597, 2.404, 21.992], [2.644, 7.656, 19.369], [2.935, 0.652, 21.514], [5.46, 4.152, 21.704], [2.971, 2.394, 23.478], [6.982, 0.022, 17.554], [9.598, 5.904, 21.988], [1.577, 2.431, 19.601], [0.528, 2.401, 23.529], [5.979, 2.552, 16.455], [6.776, 5.756, 19.4], [1.609, 9.442, 19.487], [0.097, 9.358, 15.96], [8.32, 4.276, 16.036], [0.09, 5.918, 18.172], [1.406, 0.746, 17.753], [0.192, 9.47, 17.9], [5.462, 7.65, 21.694], [4.343, 5.9, 21.999], [2.938, 7.64, 21.514], [8.219, 2.408, 23.457], [7.895, 7.742, 19.462], [9.067, 4.066, 17.933], [4.074, 7.649, 17.851], [1.68, 7.649, 23.099], [1.678, 4.149, 23.105], [8.188, 4.154, 21.5], [9.138, 7.642, 17.884], [5.287, 5.989, 18.055], [8.188, 0.658, 21.5], [6.929, 0.655, 23.083], [1.571, 5.877, 19.661], [2.746, 0.703, 19.349], [8.219, 9.405, 23.45], [2.723, 4.154, 19.36], [4.343, 0.772, 18.004], [7.967, 0.581, 19.313], [2.935, 4.142, 21.521], [0.529, 9.402, 23.526], [4.345, 9.4, 21.991], [9.369, 5.921, 16.084], [1.68, 0.65, 23.101], [9.418, 0.654, 17.974], [0.216, 7.655, 21.705], [7.902, 4.055, 19.523], [5.78, 9.404, 23.513], [8.22, 5.908, 23.452], [8.357, 0.407, 14.961], [8.19, 7.652, 21.498], [4.102, 2.459, 19.836], [9.33, 5.893, 19.84], [5.458, 0.654, 21.698], [0.139, 2.344, 18.077], [5.298, 9.414, 18.131], [4.379, 10.069, 14.423], [7.661, 0.72, 11.75], [9.202, 1.965, 14.53], [5.146, 2.432, 18.16], [9.532, 9.242, 13.024], [10.04, 1.495, 13.105], [9.415, 9.314, 14.729], [1.463, 9.275, 11.55], [8.214, 3.395, 14.29], [5.175, 2.364, 14.929], [6.696, 9.413, 19.713], [6.82, 5.572, 16.542], [9.27, 0.211, 12.199], [7.98, 8.477, 15.456], [7.127, 10.003, 15.895], [4.751, 3.893, 14.254], [9.894, 2.62, 16.031], [5.422, 9.596, 15.738], [1.201, 4.198, 17.82], [3.917, 1.205, 14.732], [7.982, 7.097, 16.556]]}, "structure_after_r2SCAN": {"cell_angstrom": [10.5, 10.5, 29.0], "elements": "O O O O O Si Si O Si Si Si O Si Si O O O Si O Si Si O O Si Si Si O O O O O Si O O O O O O O O Si O O O Si O O O O O O O O Si O O O Si Si O Si Si Si O Si O Si O O O O O Hf O O O Hf O Hf O O O O O O O Hf O O O Hf Hf O O O O Hf O O O O O O Hf Hf O Hf O Hf O O Hf O O Hf Hf O O Hf O Hf O Hf O Hf O Hf O O Hf O Hf O O Hf O O O O O O O Hf Hf Al O Ge Al O O Al O O Ge O O Al O Al O O O O O Al", "tags": "101011000000111100101101001100010011001110100001010111001011010010110110211222221212112212212221212111111112222111222112211211122212121221211211111111111111111111111", "positions_angstrom": [[9.987, 7.375, 10.844], [6.463, 9.793, 5.471], [8.313, 5.971, 12.427], [7.145, 3.904, 5.852], [5.61, 5.576, 12.693], [9.296, 0.861, 9.205], [5.062, 9.721, 6.309], [4.737, 3.018, 6.395], [2.286, 0.317, 6.388], [1.471, 7.931, 7.657], [6.609, 5.971, 8.744], [3.157, 4.156, 8.125], [1.965, 5.627, 11.942], [9.624, 5.913, 11.482], [1.169, 8.277, 9.2], [2.959, 4.681, 12.74], [5.326, 6.929, 8.369], [5.747, 4.28, 6.586], [1.395, 7.506, 17.624], [3.699, 2.698, 7.584], [0.352, 8.712, 10.516], [4.847, 3.629, 11.299], [3.79, 0.089, 5.752], [4.541, 4.374, 12.738], [8.681, 3.822, 6.42], [6.807, 9.943, 8.738], [9.852, 10.123, 10.25], [4.049, 8.573, 11.227], [4.597, 8.189, 6.199], [6.177, 4.528, 8.137], [0.676, 4.201, 8.764], [4.253, 2.414, 10.377], [8.748, 3.639, 8.039], [8.982, 10.395, 5.532], [0.41, 5.301, 12.244], [6.74, 5.944, 10.324], [1.889, 9.407, 7.1], [8.011, 6.479, 8.023], [9.742, 2.226, 9.948], [7.686, 0.778, 9.064], [2.164, 4.15, 9.414], [4.516, 2.015, 8.804], [6.3, 1.893, 13.508], [9.978, 0.842, 7.748], [9.97, 1.032, 6.132], [5.452, 10.163, 7.848], [8.366, 7.775, 5.709], [2.632, 2.818, 10.284], [2.732, 6.909, 7.405], [2.234, 7.11, 12.415], [0.962, 0.732, 5.524], [3.145, 9.198, 13.638], [5.041, 1.2, 11.12], [2.737, 8.612, 12.23], [9.45, 2.54, 5.773], [2.49, 1.681, 7.262], [6.539, 7.811, 12.168], [7.912, 9.303, 6.05], [5.596, 8.891, 11.494], [6.363, 9.253, 10.112], [9.066, 6.73, 6.764], [6.812, 6.261, 11.906], [4.341, 6.862, 7.06], [4.889, 5.607, 6.155], [6.245, 0.977, 12.228], [9.337, 5.275, 6.082], [9.725, 3.728, 9.305], [5.618, 10.008, 12.754], [0.046, 7.358, 7.094], [2.282, 5.462, 10.345], [9.228, 4.84, 10.33], [7.828, 9.237, 7.684], [9.789, 9.337, 21.738], [4.282, 5.87, 19.562], [6.797, 7.665, 17.507], [0.402, 0.587, 21.458], [7.121, 7.587, 22.829], [5.969, 2.337, 23.268], [4.53, 2.335, 21.748], [3.161, 9.329, 23.211], [9.477, 9.279, 19.52], [0.717, 5.838, 23.274], [4.536, 4.067, 17.71], [5.97, 5.84, 23.268], [6.956, 2.378, 18.861], [9.505, 2.357, 19.591], [7.122, 4.088, 22.834], [3.16, 5.832, 23.222], [4.252, 9.31, 19.575], [0.403, 4.085, 21.462], [9.787, 2.338, 21.741], [2.838, 7.596, 19.126], [3.124, 0.586, 21.263], [5.65, 4.085, 21.452], [3.161, 2.328, 23.227], [7.192, -0.053, 17.321], [9.788, 5.838, 21.737], [1.779, 2.364, 19.352], [0.718, 2.335, 23.278], [6.162, 2.487, 16.307], [6.965, 5.683, 19.144], [1.795, 9.384, 19.254], [0.256, 9.288, 15.728], [8.534, 4.241, 15.76], [0.296, 5.849, 17.957], [1.61, 0.678, 17.499], [0.389, 9.421, 17.672], [5.651, 7.584, 21.443], [4.532, 5.833, 21.748], [3.127, 7.573, 21.262], [8.408, 2.341, 23.206], [8.082, 7.664, 19.214], [9.281, 4.06, 17.662], [4.264, 7.581, 17.608], [1.87, 7.583, 22.847], [1.868, 4.082, 22.854], [8.377, 4.087, 21.249], [9.313, 7.495, 17.625], [5.474, 5.923, 17.805], [8.377, 0.591, 21.249], [7.118, 0.588, 22.832], [1.75, 5.815, 19.424], [2.939, 0.632, 19.107], [8.409, 9.338, 23.199], [2.916, 4.095, 19.115], [4.553, 0.709, 17.797], [8.164, 0.519, 19.067], [3.125, 4.075, 21.27], [0.719, 9.335, 23.275], [4.534, 9.334, 21.74], [9.515, 5.892, 15.702], [1.87, 0.583, 22.85], [9.62, 0.607, 17.733], [0.405, 7.588, 21.453], [8.12, 3.998, 19.271], [5.97, 9.337, 23.261], [8.409, 5.841, 23.201], [8.517, 0.346, 14.724], [8.38, 7.585, 21.246], [4.3, 2.403, 19.594], [9.523, 5.817, 19.606], [5.648, 0.587, 21.446], [0.347, 2.285, 17.836], [5.493, 9.341, 17.91], [4.43, 10.05, 14.357], [7.711, 0.709, 11.694], [9.399, 1.9, 14.32], [5.345, 2.374, 17.993], [9.615, 9.149, 12.813], [10.236, 1.391, 12.905], [9.56, 9.225, 14.525], [1.497, 9.345, 11.47], [8.42, 3.32, 14.021], [5.237, 2.328, 14.864], [6.892, 9.342, 19.48], [7.005, 5.493, 16.301], [9.315, 0.161, 12.087], [8.115, 8.422, 15.228], [7.278, 9.95, 15.663], [4.703, 3.844, 14.241], [10.097, 2.562, 15.797], [5.564, 9.544, 15.569], [1.414, 4.139, 17.578], [3.975, 1.173, 14.687], [8.145, 7.017, 16.298]]}, "run_times": ["melt and quench of 2 cells with the learned potential PET-MAD, 64 runs (165 atoms): 2,256 to 6,742 s each on 4 vCPUs (AMD EPYC, Intel Xeon).", "r²SCAN relaxation, 128 runs (165 atoms): 96 to 715 s each on 16 vCPUs (AMD EPYC, Intel Xeon).", "HSE06 single point, 4 runs (165 atoms): 383 to 537 s each on 16 vCPUs (AMD EPYC)."]}